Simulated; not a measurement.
{"formula": "Mg2NbVO6", "space_group": "R3", "property": "effective masses", "method": {"name": "r²SCAN+U without spin–orbit coupling or phonons, as the bare bands' conductivity masses, averaged over each edge's carriers at 300 K", "program": "The DFT code and BoltzTraP2 26.3.1"}, "notes": ["A carrier's mass is the harmonic mean over directions.", "The distance to the next band is the least at one k-point, among the states within 0.1 eV of the edge.", "The masses are averaged over magnetic domains.", "The moments are held in their order, which a real crystal may have lost at 300 K. Another order, even of nearly the same energy, can halve or double a heavy mass.", "These masses can depend strongly on the U, and with the same U two codes differed by a quarter in one of our tests. Real carriers in such a crystal may hop as small polarons, which are left out.", "The remaining notes are on the crystal's structure and ground state.", "In our tests on oxides, the gap in r²SCAN with a U missed measured ones by 0.5 eV on average, and was about as often too wide as too narrow.", "r²SCAN+U can choose the wrong magnetic order, or give one to a crystal that really has none."], "caution": "Some of these results are doubtful; see the notes after them.", "structure": {"cell": {"a": 5.138, "c": 13.877}, "sites": [["Mg", "3a", 0, 0, 0], ["Mg", "3a", 0, 0, 0.4945], ["Nb", "3a", 0, 0, 0.2069], ["V", "3a", 0, 0, 0.7071], ["O", "9b", 0.0396, 0.3485, 0.2728], ["O", "9b", 0.042, 0.6856, 0.7743]], "relaxed_in": "r²SCAN+U (U = 1 eV on V)", "starting_structure": "a calculated one from the Alexandria database"}, "values": {"electron_mass_mₑ": 8.6, "electron_masses_by_direction_mₑ": {"in the ab plane": 10, "along c": 6.5}, "electron_density_of_states_mass_mₑ": 12, "effective_density_of_conduction_states_at_300_K_per_cm3": 1.1e+21, "distance_to_the_next_conduction_band_of_its_spin_eV": 0.4, "hole_mass_mₑ": 5.7, "hole_masses_by_direction_mₑ": {"in the ab plane": 6.5, "along c": 4.7}, "hole_density_of_states_mass_mₑ": 8.6, "effective_density_of_valence_states_at_300_K_per_cm3": 6.3e+20, "distance_to_the_next_valence_band_of_its_spin_eV": 0.06}, "ground_state": {"method": "r²SCAN+U", "program": "dft", "energy_above_hull_meV_per_atom": 39, "magnetic_order": "antiferromagnetic"}, "notes_on_the_results": {"notes": ["The gap of these bands, 1.44 eV, is well under HSE06's, 2.83, but HSE06 can overstate the gaps of such compounds, so either may be the nearer.", "The magnetic cell is twice as large as the crystal's primitive cell. That folds the bands, so the next band can be the same one, brought from another wavevector."], "on_the_method": {"known_error": "We have no test on magnets or on bands as narrow as its electrons' and holes', whose masses depend strongly on the functional and the U, and whose real carriers often hop as small polarons."}}, "run_times": {"this_property": ["r²SCAN+U single point with band energies, 5 runs (20 atoms, 216 k-points, spin-polarised): from 55 s (bands at 1 k-point) to 2.3 min (bands at 320 k-points) on 16 vCPUs (AMD EPYC), summing to 7.6 min.", "BoltzTraP2, band interpolation and Boltzmann transport (20 atoms, 8 bands, 387 irreducible k-points): 8 s on 4 vCPUs (AMD EPYC).", "Together these used 2.0 vCPU-hours."]}}